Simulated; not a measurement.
{"material": "amorphous Sc₀.₈Al₀.₂O₁.₅ on GaN", "family": "amorphous insulators on GaN and silicon carbide", "design": {"channel": "GaN", "host": "Sc", "guest": "Al", "share": 0.2, "nitrogen": 0}, "what": "one cell of amorphous Sc₀.₈Al₀.₂O₁.₅", "formula": "Al9Sc35O66", "method": "Quenched from the melt with the learned potential PET-MAD, which also gave the vibrations, and relaxed with its cell in r²SCAN (our DFT code). The gap with vibrations is from one snapshot, so its difference from the gap at rest is noisy. A gap is at Γ. It passes over one filled level for every 20 anions, and up to as many empty ones that are spread over fewer than ten atoms. Our DFT code is version 0.2.0, and VASP is version 6.6.1, in our patched build r10. PET-MAD gives forces in two ways, as the gradient of its energy and by a quicker direct prediction, which needn't agree with it. This cell was quenched with the gradient, and the glasses in the method's own check against measurements with the direct forces. The optical permittivity is from r²SCAN in VASP.", "check_against_measurements": {"summary": "Barriers for holes were compared with 18 photoemission values from three groups, mostly of simple oxides on GaN. A change of insulator within one group's values was 0.63 eV off, against 1.03 eV for predicting no change, but among the metal oxides alone it was hardly better than predicting no change. Barriers for electrons failed the same check (1.6 eV off, no better than no change), and oxynitrides, the interface's own dipole and the other properties are unchecked.", "properties": {"barrier for holes": {"bar": "missed, with an error in a change of 0.63 eV, where 0.5 was allowed and predicting no change gives 1.03", "least_change_taken_as_resolved": "0.65 eV"}}, "failed": {"barrier for electrons": "an error in a change of 1.63 eV, against a bar of 0.50 and 1.60 for predicting no change"}}, "known_limit": "Against 12 measured cases on GaN and SiC, ten of this method's conduction edges were within about 0.8 eV, as often high as low. MgO's was about 3 eV too low, and that of an oxide of Al and Ti 1.5 eV too high. So a change in the barrier for electrons between insulators was no better than predicting none.", "caveats": ["By our own rule, a cell is partly crystallised if its cations' strongest Bragg peak is over half a perfect crystal's. Glassy ones have 0.15 to 0.4 of it, and some lie between.", "The hybrid's gaps of these glasses can miss those of real films by about 2 eV either way. Silica's is 9.9 eV against a measured 8.9 (Afanas'ev and Stesmans, 2000), and MgO's barriers on GaN are 2.3 eV for holes and 0.1 for electrons, against a measured 1.2 and 2.8 (Supardan and colleagues, 2019)."], "quench_ps": 13.8, "partly_crystallised": false, "density_g_cm3": 3.531, "optical_permittivity_zz": 3.924, "gap_ev": {"r2scan": 4.305, "hse06": 5.553, "dielectric_dependent_pbe0": 6.369, "dielectric_dependent_pbe0_with_vibrations": 6.112}, "cations": {"Al": {"anions_around": 4.333, "median_bond_angstrom": 1.79}, "Sc": {"anions_around": 5.771, "median_bond_angstrom": 2.111}}, "largest_force_left_ev_angstrom": 0.023, "structure_from_learned_potential": {"lattice_angstrom": [[11.065, 0.0, 0.0], [0.0, 11.065, 0.0], [0.0, 0.0, 11.065]], "sites_fractional": [["O", 0.0368, 0.5119, 0.8608], ["Al", 0.3377, 0.2448, 0.0151], ["O", 0.3815, 0.1011, 0.4808], ["O", 0.5852, 0.9148, 0.1188], ["Sc", 0.9039, 0.4226, 0.7586], ["O", 0.8291, 0.842, 0.8627], ["Al", 0.6081, 0.419, 0.6631], ["O", 0.5347, 0.2586, 0.4368], ["O", 0.0325, 0.282, 0.7795], ["Sc", 0.0785, 0.8867, 0.3692], ["O", 0.8847, 0.5492, 0.2961], ["Sc", 0.4101, 0.986, 0.1049], ["O", 0.5008, 0.5088, 0.0482], ["Sc", 0.3875, 0.1792, 0.317], ["O", 0.9528, 0.1682, 0.0171], ["O", 0.2184, 0.4389, 0.6401], ["O", 0.0502, 0.9306, 0.0454], ["Sc", 0.3623, 0.4208, 0.7471], ["Al", 0.3163, 0.732, 0.2274], ["O", 0.0841, 0.6736, 0.5881], ["O", 0.2152, 0.0067, 0.7201], ["Al", 0.0091, 0.1544, 0.4183], ["Sc", 0.8121, 0.0704, 0.6659], ["O", 0.6018, 0.7303, 0.6588], ["Sc", 0.1065, 0.09, 0.1271], ["O", 0.5743, 0.7147, 0.9044], ["O", 0.3737, 0.6482, 0.5898], ["O", 0.38, 0.6308, 0.3394], ["Sc", 0.3387, 0.9572, 0.5733], ["Sc", 0.1453, 0.5952, 0.7438], ["O", 0.9795, 0.0157, 0.7416], ["O", 0.6442, 0.7312, 0.354], ["Sc", 0.3778, 0.4546, 0.2655], ["O", 0.7537, 0.3541, 0.6581], ["O", 0.8642, 0.3685, 0.9251], ["Sc", 0.8997, 0.5556, 0.9967], ["O", 0.2061, 0.8566, 0.5067], ["Sc", 0.5778, 0.1471, 0.8283], ["O", 0.7235, 0.9714, 0.3437], ["Sc", 0.634, 0.5526, 0.9296], ["O", 0.4937, 0.8752, 0.499], ["Sc", 0.9555, 0.586, 0.4731], ["Sc", 0.5507, 0.8987, 0.3244], ["O", 0.3893, 0.8671, 0.2452], ["O", 0.8092, 0.9642, 0.0724], ["O", 0.4148, 0.1227, 0.941], ["O", 0.4358, 0.0777, 0.7046], ["Sc", 0.0494, 0.3224, 0.9587], ["Sc", 0.5947, 0.3559, 0.111], ["O", 0.0008, 0.2967, 0.3463], ["O", 0.9976, 0.4359, 0.1101], ["O", 0.0394, 0.052, 0.2997], ["O", 0.1222, 0.5328, 0.3957], ["Sc", 0.1546, 0.3686, 0.4787], ["Sc", 0.6989, 0.0565, 0.19], ["O", 0.8355, 0.6891, 0.5535], ["O", 0.5928, 0.4964, 0.5242], ["O", 0.3085, 0.5908, 0.8287], ["O", 0.2985, 0.9263, 0.9616], ["O", 0.9747, 0.9216, 0.5123], ["O", 0.1286, 0.1855, 0.5205], ["O", 0.4941, 0.3045, 0.6778], ["Sc", 0.3321, 0.5367, 0.0043], ["Sc", 0.0851, 0.57, 0.212], ["O", 0.7817, 0.1259, 0.8499], ["O", 0.3237, 0.3679, 0.912], ["Sc", 0.2358, 0.6672, 0.4717], ["Sc", 0.7752, 0.7342, 0.7209], ["Sc", 0.719, 0.6092, 0.2318], ["O", 0.5754, 0.4607, 0.2746], ["O", 0.89, 0.1703, 0.5308], ["O", 0.2784, 0.085, 0.1927], ["O", 0.9276, 0.7991, 0.3098], ["O", 0.7668, 0.3549, 0.3933], ["O", 0.1696, 0.7398, 0.2916], ["Al", 0.3508, 0.9962, 0.8255], ["Sc", 0.6741, 0.8526, 0.9751], ["Sc", 0.9123, 0.8188, 0.1314], ["Sc", 0.9116, 0.0011, 0.9192], ["O", 0.9579, 0.4293, 0.5667], ["O", 0.7534, 0.2364, 0.1445], ["O", 0.1815, 0.2191, 0.0246], ["Sc", 0.1673, 0.8018, 0.9777], ["O", 0.4182, 0.2979, 0.1483], ["O", 0.1165, 0.7674, 0.8089], ["O", 0.2941, 0.7058, 0.0717], ["O", 0.7554, 0.9051, 0.6249], ["O", 0.6321, 0.2805, 0.9474], ["Sc", 0.0979, 0.1458, 0.6925], ["Al", 0.4967, 0.1769, 0.573], ["Al", 0.8439, 0.3231, 0.5251], ["Sc", 0.0823, 0.8666, 0.6581], ["O", 0.5221, 0.0833, 0.2426], ["O", 0.7399, 0.4829, 0.0922], ["O", 0.538, 0.5077, 0.7756], ["O", 0.4, 0.8622, 0.7368], ["O", 0.5956, 0.968, 0.8512], ["O", 0.6371, 0.1111, 0.634], ["Sc", 0.5753, 0.9258, 0.671], ["Al", 0.7946, 0.2348, 0.9762], ["O", 0.7972, 0.5763, 0.8269], ["O", 0.241, 0.4934, 0.1567], ["Al", 0.6138, 0.3879, 0.4087], ["Sc", 0.4515, 0.693, 0.7614], ["Sc", 0.8116, 0.8482, 0.4507], ["Sc", 0.5289, 0.6741, 0.4946], ["O", 0.0234, 0.6815, 0.0713], ["Sc", 0.8761, 0.3659, 0.2351], ["O", 0.3006, 0.3419, 0.3757], ["O", 0.7728, 0.7094, 0.0874]]}, "structure_after_r2scan": {"lattice_angstrom": [[11.164, 0.08, -0.19], [0.08, 11.214, -0.215], [-0.19, -0.215, 10.796]], "sites_fractional": [["O", 0.0336, 0.5117, 0.862], ["Al", 0.3357, 0.2475, 0.0096], ["O", 0.3899, 0.0986, 0.4708], ["O", 0.5861, 0.9101, 0.1289], ["Sc", 0.9009, 0.4217, 0.76], ["O", 0.8301, 0.8365, 0.8731], ["Al", 0.6089, 0.4164, 0.6669], ["O", 0.5391, 0.2603, 0.436], ["O", 0.0303, 0.2814, 0.7784], ["Sc", 0.0728, 0.8844, 0.3693], ["O", 0.8697, 0.546, 0.3052], ["Sc", 0.4105, 0.9878, 0.1058], ["O", 0.5038, 0.5127, 0.0517], ["Sc", 0.391, 0.1863, 0.313], ["O", 0.9539, 0.1704, 0.0221], ["O", 0.2168, 0.4432, 0.6368], ["O", 0.047, 0.9316, 0.0485], ["Sc", 0.365, 0.4227, 0.742], ["Al", 0.3186, 0.7376, 0.2308], ["O", 0.0876, 0.6744, 0.5869], ["O", 0.2125, 0.0126, 0.7177], ["Al", 0.0163, 0.158, 0.415], ["Sc", 0.8118, 0.066, 0.6606], ["O", 0.6008, 0.7308, 0.6643], ["Sc", 0.1085, 0.0927, 0.1261], ["O", 0.5638, 0.719, 0.9136], ["O", 0.3769, 0.6451, 0.587], ["O", 0.3851, 0.6351, 0.3378], ["Sc", 0.3372, 0.9636, 0.5672], ["Sc", 0.141, 0.591, 0.7451], ["O", 0.9775, 0.0124, 0.7471], ["O", 0.6461, 0.7356, 0.3578], ["Sc", 0.3835, 0.4566, 0.2655], ["O", 0.7533, 0.3486, 0.6556], ["O", 0.8633, 0.365, 0.9257], ["Sc", 0.8972, 0.556, 0.9989], ["O", 0.2037, 0.8557, 0.5092], ["Sc", 0.5756, 0.1449, 0.8261], ["O", 0.7205, 0.9745, 0.3559], ["Sc", 0.6336, 0.5626, 0.9364], ["O", 0.4879, 0.8697, 0.4994], ["Sc", 0.9562, 0.581, 0.4747], ["Sc", 0.5522, 0.8996, 0.3271], ["O", 0.3873, 0.8728, 0.246], ["O", 0.8051, 0.9661, 0.0783], ["O", 0.4113, 0.1218, 0.9389], ["O", 0.4358, 0.0762, 0.7008], ["Sc", 0.0474, 0.3216, 0.9628], ["Sc", 0.5953, 0.3563, 0.1068], ["O", 0.0035, 0.2949, 0.3427], ["O", 0.9973, 0.4403, 0.1149], ["O", 0.044, 0.0481, 0.3004], ["O", 0.1205, 0.5322, 0.3909], ["Sc", 0.158, 0.3683, 0.4717], ["Sc", 0.6983, 0.0595, 0.1988], ["O", 0.8396, 0.6885, 0.5554], ["O", 0.5955, 0.4951, 0.5282], ["O", 0.3092, 0.5913, 0.825], ["O", 0.2948, 0.9289, 0.9601], ["O", 0.9723, 0.9182, 0.5155], ["O", 0.1382, 0.1889, 0.5189], ["O", 0.497, 0.303, 0.6778], ["Sc", 0.3363, 0.5386, 0.0015], ["Sc", 0.0966, 0.5725, 0.206], ["O", 0.7807, 0.1216, 0.8483], ["O", 0.326, 0.368, 0.907], ["Sc", 0.2342, 0.6685, 0.4726], ["Sc", 0.776, 0.7315, 0.7221], ["Sc", 0.7146, 0.6079, 0.2331], ["O", 0.5785, 0.4616, 0.2775], ["O", 0.9046, 0.1701, 0.5362], ["O", 0.2802, 0.0896, 0.192], ["O", 0.9244, 0.797, 0.3045], ["O", 0.7685, 0.3431, 0.3897], ["O", 0.1726, 0.7387, 0.2918], ["Al", 0.3473, 0.9998, 0.8249], ["Sc", 0.6696, 0.8545, 0.9781], ["Sc", 0.9074, 0.8166, 0.1226], ["Sc", 0.9073, 0.9996, 0.9223], ["O", 0.9557, 0.4295, 0.5693], ["O", 0.7525, 0.2357, 0.1426], ["O", 0.1827, 0.2194, 0.0211], ["Sc", 0.1674, 0.8065, 0.982], ["O", 0.421, 0.3018, 0.1452], ["O", 0.1164, 0.7661, 0.8111], ["O", 0.2923, 0.7055, 0.0722], ["O", 0.7541, 0.9006, 0.628], ["O", 0.6326, 0.281, 0.9408], ["Sc", 0.086, 0.1437, 0.6867], ["Al", 0.5008, 0.1757, 0.5681], ["Al", 0.8476, 0.3189, 0.5255], ["Sc", 0.086, 0.8668, 0.6619], ["O", 0.5234, 0.0898, 0.2352], ["O", 0.7397, 0.478, 0.0934], ["O", 0.5375, 0.5093, 0.7784], ["O", 0.3971, 0.866, 0.7343], ["O", 0.5955, 0.9689, 0.8558], ["O", 0.6359, 0.1052, 0.6321], ["Sc", 0.5744, 0.9219, 0.6698], ["Al", 0.7945, 0.2347, 0.9743], ["O", 0.7926, 0.5736, 0.8278], ["O", 0.2461, 0.4925, 0.1504], ["Al", 0.6195, 0.3853, 0.4098], ["Sc", 0.4471, 0.6979, 0.7621], ["Sc", 0.8106, 0.8418, 0.4494], ["Sc", 0.5281, 0.6717, 0.4927], ["O", 0.0216, 0.6816, 0.0695], ["Sc", 0.8733, 0.3681, 0.2318], ["O", 0.3054, 0.3483, 0.3742], ["O", 0.7698, 0.7011, 0.0818]]}, "run_times": ["r²SCAN and HSE06 on the channel's crystal in our DFT code (4 atoms): 11 s on 16 vCPUs (Intel Xeon).", "melt and quench of the insulator on the channel with PET-MAD, 10 runs (292 atoms): 612 to 1,667 s each on 16 vCPUs (AMD EPYC, Intel Xeon).", "r²SCAN relaxation of the stack in our DFT code, 10 runs (382 atoms): 312 to 623 s each on 16 vCPUs (AMD EPYC, Intel Xeon).", "melt, quench and vibrations of the glass with PET-MAD, on its energy's gradient, 6 runs (110 atoms): 2,398 to 2,670 s each on 4 vCPUs (Intel Xeon).", "r²SCAN relaxation of the glass in our DFT code, 6 runs (110 atoms): 68 to 309 s each on 16 vCPUs (AMD EPYC, Intel Xeon).", "levels of the glass in our DFT code, once with HSE06 and twice with dielectric-dependent PBE0, 6 runs (110 atoms): 219 to 771 s each on 16 vCPUs (AMD EPYC, Intel Xeon)."]}